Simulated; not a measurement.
{"formula": "BaW2TeO9", "space_group": "P2_1", "property": "point defect", "of": {"defect": "Nb on W's site", "site": ["W", "2a", 0.2797, 0.5201, 0.2638]}, "method": {"name": "HSE06 supercell at one k-point, with the atoms held where r²SCAN left them after a search in PBEsol, and corrected for its size", "program": "VASP 6.6.1, with our DFT code for the band gap and the permittivities, and pydefect 0.10.1 for the correction"}, "notes": ["Charges from +1 to −1 were calculated, in a supercell of 104 atoms whose images lie 11.6 Å apart. There, at one mean-value k-point, away from Γ, VASP relaxed eleven defect structures with PBEsol, and then, with r²SCAN, the best at each charge that the defect held. A relaxation stops, often at its first step in the second functional, once it is predicted to gain under 4 meV more in the first or 8 meV in the second, and that gain is counted. One that runs out of steps may have up to 50 meV left. The size correction (after Kumagai and Oba) uses a static permittivity of 13 to 23 by axis. Of two sites it is on the one that is lowest at a charge of −1, by 0.01 eV in PBEsol. Its other charges were started only there, and on another site its levels may differ.", "Where Nb has a partly filled d or f shell, its levels are less sure, since its structures and spins come from semilocal functionals, and a hybrid too can misplace such a shell.", "This Nb has no valence electron left to give once the defect's charge is −1, so at +1 the further holes are on the host's atoms. Only the nearest neighbours are listed, so longer bonds may be left out.", "In such a compound of W, HSE06's gap may be too wide as well as too narrow, and the levels' depths err with it.", "The remaining notes are on the crystal's structure and ground state.", "A real form can lie above another if it is made at high pressure or temperature. DFT can also misrank two forms, as r²SCAN puts rutile above anatase, and hcp Co above bcc.", "In a wide-gap oxide of Ti, V, Nb, Ta, Mo or W, the gap in r²SCAN is typically 0 to 15% below the measured edge of absorption, by our tests."], "caution": "The crystal's structure or ground state is in some doubt; see the notes after the results.", "structure": {"cell": {"a": 5.518, "b": 7.471, "c": 8.914, "beta": 90.38}, "sites": [["Ba", "2a", 0.2339, 0, 0.4372], ["W", "2a", 0.2797, 0.5201, 0.2638], ["W", "2a", 0.2777, 0.6985, 0.8243], ["Te", "2a", 0.1231, 0.2588, 0.9134], ["O", "2a", 0.0117, 0.144, 0.7037], ["O", "2a", 0.0399, 0.4813, 0.8289], ["O", "2a", 0.0494, 0.3413, 0.1254], ["O", "2a", 0.2074, 0.6779, 0.0564], ["O", "2a", 0.2123, 0.7195, 0.6314], ["O", "2a", 0.2692, 0.3719, 0.416], ["O", "2a", 0.4668, 0.9047, 0.8562], ["O", "2a", 0.4826, 0.0463, 0.1712], ["O", "2a", 0.478, 0.6844, 0.3334]], "relaxed_in": "r²SCAN", "starting_structure": "a measured one from the Crystallography Open Database"}, "values": {"host_band_gap_eV": 4.61, "stable_charges": [1, -1], "transition_levels": [{"charges": "+1/-1", "above_valence_band_eV": 1.22, "below_conduction_band_eV": 3.39}]}, "ground_state": {"method": "r²SCAN", "program": "our DFT code", "energy_above_hull_meV_per_atom": 8, "magnetic_order": "none"}, "notes_on_the_results": {"notes": ["VASP then ran HSE06 on four of the defect's structures and on the perfect cell, with the atoms held. Those are the states that were stable in r²SCAN or might become so, with any other spin that lay lowest in PBEsol but that neither of the two could hold, and the hybrid hasn't tested any other charge. The valence-band top is the perfect cell's highest level, moved by r²SCAN's step from its k-point to the true top, and the gap of 4.6 eV is HSE06's by our DFT code. These values leave out spin–orbit coupling, which narrows the ground state's gap by 0.08 eV.", "As the Fermi level rises through the gap, the defect's charge goes from +1 to −1. (+1/−1) lies 1.22 eV above the valence-band top and 3.39 eV below the conduction-band bottom. It takes more than one electron at once (negative U), and there the charge 0 lies 0.38 eV higher.", "Counting from the valence-band top, the study from r²SCAN's energies, in the same gap, has (+1/−1) at 1.22 eV.", "At a charge of −1, it has 4 O at 1.82 to 2.08 Å, where W had 4 O at 1.75 to 1.97 Å. At a charge of +1, it has 4 O at 1.79 to 2.08 Å, where W had 5 O at 1.75 to 2.21 Å (of which 1 O is now 2.26 Å away), and lies 0.4 Å off the site, and 2 O atoms have moved 0.9 to 1.1 Å off their sites.", "The remaining notes are on the crystal's structure and ground state.", "The crystal lies 8 meV per atom above another structure of this formula, in space group Pnma."], "on_the_method": {"known_error": "Only two deep acceptors' levels were checked, which were 0.06 and 0.13 eV deeper than measured."}}, "run_times": {"this_property": ["Our DFT code, HSE06 single point with band energies (26 atoms, 16 k-points, bands at 5 k-points): 3.2 min on 16 vCPUs (AMD EPYC).", "Our DFT code, r²SCAN single point with band energies (26 atoms, 48 k-points, bands at 4 k-points): 15 s on 16 vCPUs (AMD EPYC).", "Our DFT code, r²SCAN DFPT Γ-point phonons, permittivity and Born charges with their ground state (26 atoms, 24 k-points, further k-points of its own for the field's response): 88 s on 16 vCPUs (AMD EPYC).", "pydefect, finite-size charge corrections, 22 runs: 2 to 4 s each on 4 vCPUs (AMD EPYC), summing to 63 s.", "Its runs, timed or not, include those on the perfect crystal, and the semilocal search for the defect's structures."]}}